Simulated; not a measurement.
{"material": "C2/m Ni₃Sn₄(100) on Pmmn Ag₃Sn(100)", "family": "joints between two conductors", "design": {"substrate": "Ag3Sn", "film": "Ni3Sn4", "fit": 1}, "method": "One abrupt interface between two stoichiometric slabs in vacuum, at 0 K, with the film strained to the substrate. Indices are on the axes of each space group's standard setting. Each crystal was relaxed beforehand in r²SCAN+rVV10 in VASP. The learned potential PET-MAD ranked its faces and endings, and with D3 chose the arrangement, and but for magnetic metals and some other magnets set the film's thinning and inner displacements and each slab's far face, which DFT holds as they are. r²SCAN+rVV10 in our DFT code (PAW, 480 eV, dipole correction) relaxed up to 6 Å on each side of the interface, and the same atoms of each slab alone, for up to three pairs of endings. The values are those of the pair with the highest work of separation less the cost of its two cuts, which is the potential's less what the bare slabs gain in DFT. That pair's bare film is then compared, by its shape, with a table, made once beforehand, of the substrates that this library's calculations relaxed for the same cut of its face. Here the most like of them lies clearly above the lowest in a cell that tiles this one, of those with no more paired anions. So the film is also started from that lowest slab, strained to fit, and relaxed and run in the same way as the search's. It ends 0.51 J/m² lower, so the work of separation, the film's bare levels and the contact potential are that film's.", "check_against_measurements": {"summary": "The works were compared with published values for 30 pairs. The 6 pairs of solid elements, whose values rest on estimated surface energies, were 0.27 J/m² off (root mean square), but the 24 of a metal on a carbide, nitride or boride, mostly measured as liquid drops and then raised by 28% (the median by which the solid metals' calculated surface energies exceed their liquids' measured surface tensions), were 1.3 J/m² too high on average, and their differences hardly beat predicting none (1.15 against 1.26 J/m²). The work functions of 41 faces, nearly all of elements, were 0.31 eV off, and 0.11 eV too low on average. Works between other compounds, and the distance, are unchecked. About a fifth of the library was added after this comparison: most of its magnets, ordered alloys and semimetals, every crystal of over 24 atoms, and those with Pr, Nd or a noble gas.", "properties": {"work of separation": {"bar": "missed, with an error in a change of 1.18 J/m², against a bar of 0.45 and 1.44 for predicting no change", "least_change_taken_as_resolved": "1.45 J/m²"}, "contact potential": {"bar": "missed, with an error in a change of 0.41 eV, against a bar of 0.30 and 0.82 for predicting no change", "least_change_taken_as_resolved": "0.45 eV"}}}, "warnings": ["Nothing tests how far the two crystals would react in time, or whether this interface could be grown. Other faces, endings or oxygen contents can give very different values."], "caution": "Some of these results are doubtful; see the notes after them.", "substrate": {"formula": "Ag3Sn", "space_group": "Pmmn", "lattice_lengths_A": [4.764, 6.022, 5.165], "face": "(100)", "cells_in_the_ending": 1, "outer_planes_before_relaxing": "Ag₃Sn, Ag₃Sn at 2.4 Å", "on_the_relaxed_bare_face": "each element's outermost atom lies at a depth of 0.0 Å for Sn and 0.1 Å for Ag", "bare_work_function_eV": 4.57}, "film": {"formula": "Ni3Sn4", "space_group": "C2/m", "lattice_lengths_A": [12.135, 4.041, 5.201], "face": "(100)", "cells_in_the_ending": 1, "outer_planes_before_relaxing": "Ni, Sn at 0.8 Å, Sn at 2.0 Å, Ni at 2.5 Å", "on_the_relaxed_bare_face": "each element's outermost atom lies at a depth of 0.0 Å for Sn and 0.1 Å for Ni", "note": "The lattice lengths are the unstrained crystal's, and the bare levels the strained film's.", "bare_work_function_eV": 4.52}, "fit": "3 cells of Ni₃Sn₄(100) on 2 of Ag₃Sn(100), with [001] along [001], in 62.2 Å² and 82 atoms; the film is strained by −0.7% and −0.7% in the plane and +0.7% along its normal", "values": {"work_of_separation_J_per_m2": 1.66, "shortest_distance_across_A": 2.48, "contact_potential_eV": -0.04}, "standard_errors": {}, "definitions": {"work_of_separation_J_per_m2": "The energy to part the interface into two relaxed slabs, with the film still strained.", "shortest_distance_across_A": "The shortest distance between an atom of the substrate and one of the film.", "contact_potential_eV": "The film's work function less the substrate's, on the bare faces that join."}, "search": ["the learned potential PET-MAD, with D3's dispersion, relaxed 48 placings of 3 pairs of endings, and has a work of separation of 2.29 J/m² for this one, against its own bare slabs", "Ag₃Sn ends, before relaxing and in one cell of its face, in Ag₃Sn, Ag₃Sn at 2.4 Å", "Ni₃Sn₄ ends, before relaxing and in one cell of its face, in Ni, Sn at 0.8 Å, Sn at 2.0 Å, Ni at 2.5 Å"], "other_endings": ["with Ni₃Sn₄ ending in Sn, Ni at 0.5 Å, Ni at 1.3 Å, Sn at 1.8 Å, the search's own cells rank 0.45 J/m² behind in the same DFT, and that pair was taken no further", "with Ni₃Sn₄ ending in Sn, Ni at 0.8 Å, Sn at 1.7 Å, Sn at 2.9 Å, the search's own cells rank 0.59 J/m² behind in the same DFT, and that pair was taken no further"], "bonding": "shortest distance across 2.48 Å (Ni–Sn, the film's atom first); contacts within 1.17 times their covalent radii and 0.7 Å of both atoms' shortest: Ni–Sn 4.8 per nm² at 2.48–2.61 Å, Ni–Ag 14.5 per nm² at 2.59–3.11 Å, Sn–Ag 9.6 per nm² at 2.75–3.31 Å, Sn–Sn 1.6 per nm² at 3.13 Å", "structure": {"cell_A": [[5.165, 0.0, 0.0], [0.0, 12.043, 0.0], [0.0, 0.0, 35.84]], "symbols": "Ag Ag Ag Sn Ag Ag Ag Sn Ag Ag Ag Sn Ag Ag Ag Sn Ag Ag Ag Sn Ag Ag Ag Sn Ag Ag Ag Sn Ag Ag Ag Sn Ag Ag Ag Sn Ag Ag Ag Sn Sn Sn Ni Ni Sn Sn Ni Sn Sn Ni Ni Sn Sn Ni Sn Sn Ni Ni Sn Sn Ni Sn Sn Ni Ni Sn Sn Ni Sn Sn Ni Ni Sn Sn Ni Sn Sn Ni Ni Sn Sn Ni", "substrate_atoms": 40, "positions_from_the_learned_potential_A": [[0.9, 3.01, 6.99], [3.45, 4.54, 7.01], [3.45, 1.49, 7.01], [0.9, 0.0, 6.75], [4.31, 0.0, 9.36], [1.71, 4.56, 9.35], [1.71, 1.46, 9.35], [4.27, 3.01, 9.37], [0.89, 3.01, 11.76], [3.42, 4.52, 11.76], [3.42, 1.51, 11.76], [0.87, 0.0, 11.76], [4.25, 0.02, 14.13], [1.75, 4.54, 15.08], [1.66, 1.58, 14.22], [4.32, 3.08, 14.07], [1.01, 2.58, 17.21], [4.25, 4.53, 16.54], [3.56, 1.64, 16.34], [0.64, 11.86, 16.7], [0.9, 9.03, 6.99], [3.45, 10.56, 7.01], [3.45, 7.51, 7.01], [0.9, 6.02, 6.75], [4.31, 6.02, 9.36], [1.71, 10.58, 9.35], [1.71, 7.48, 9.35], [4.27, 9.03, 9.37], [0.89, 9.03, 11.76], [3.42, 10.54, 11.76], [3.42, 7.53, 11.76], [0.87, 6.02, 11.76], [4.31, 5.96, 14.06], [1.69, 10.62, 14.1], [1.7, 7.39, 14.15], [4.24, 9.04, 14.07], [0.79, 9.08, 16.35], [3.29, 10.47, 16.48], [3.61, 7.44, 16.31], [1.05, 6.46, 17.27], [2.9, 6.5, 29.09], [0.69, 4.48, 28.15], [3.32, 4.48, 27.36], [1.81, 6.49, 26.62], [4.43, 6.49, 26.17], [2.09, 4.48, 25.0], [0.73, 6.49, 24.12], [4.51, 8.49, 23.26], [2.23, 6.48, 22.12], [4.85, 6.48, 21.55], [3.34, 8.49, 20.87], [0.78, 4.45, 20.22], [3.68, 6.49, 19.16], [2.31, 4.55, 18.28], [2.9, 10.51, 29.09], [0.69, 8.5, 28.15], [3.32, 8.5, 27.36], [1.81, 10.51, 26.62], [4.43, 10.51, 26.17], [2.09, 8.5, 25.0], [0.73, 10.5, 24.12], [4.51, 0.48, 23.26], [2.24, 10.52, 22.13], [4.85, 10.51, 21.56], [3.35, 0.49, 20.82], [0.77, 8.52, 20.23], [3.61, 10.48, 19.23], [2.35, 8.48, 18.35], [2.9, 2.48, 29.09], [0.69, 0.47, 28.15], [3.32, 0.47, 27.36], [1.81, 2.48, 26.62], [4.43, 2.48, 26.17], [2.09, 0.47, 25.0], [0.73, 2.47, 24.12], [4.51, 4.48, 23.26], [2.23, 2.47, 22.11], [4.84, 2.47, 21.52], [3.34, 4.48, 20.83], [0.76, 0.47, 20.2], [3.64, 2.53, 19.08], [2.39, 0.45, 18.35]], "relaxed_positions_A": [[0.9, 3.01, 6.99], [3.45, 4.54, 7.01], [3.45, 1.49, 7.01], [0.9, 0.0, 6.75], [4.31, 0.0, 9.36], [1.71, 4.56, 9.35], [1.71, 1.46, 9.35], [4.27, 3.01, 9.37], [0.89, 3.01, 11.76], [3.42, 4.52, 11.76], [3.42, 1.51, 11.76], [0.87, 0.0, 11.76], [4.26, 0.04, 14.15], [1.77, 4.5, 15.24], [1.67, 1.63, 14.22], [4.35, 3.11, 14.09], [0.97, 2.58, 17.35], [4.31, 4.54, 16.57], [3.52, 1.68, 16.36], [0.69, 11.91, 16.63], [0.9, 9.03, 6.99], [3.45, 10.56, 7.01], [3.45, 7.51, 7.01], [0.9, 6.02, 6.75], [4.31, 6.02, 9.36], [1.71, 10.58, 9.35], [1.71, 7.48, 9.35], [4.27, 9.03, 9.37], [0.89, 9.03, 11.76], [3.42, 10.54, 11.76], [3.42, 7.53, 11.76], [0.87, 6.02, 11.76], [4.26, 5.97, 14.08], [1.72, 10.64, 14.11], [1.68, 7.35, 14.19], [4.23, 9.02, 14.1], [0.81, 9.11, 16.38], [3.33, 10.49, 16.51], [3.62, 7.42, 16.35], [1.05, 6.5, 17.32], [2.89, 6.49, 29.12], [0.68, 4.48, 28.18], [3.32, 4.48, 27.39], [1.81, 6.49, 26.65], [4.43, 6.48, 26.2], [2.09, 4.48, 25.03], [0.73, 6.48, 24.15], [4.5, 8.49, 23.28], [2.23, 6.47, 22.14], [4.85, 6.48, 21.59], [3.35, 8.48, 20.88], [0.79, 4.44, 20.24], [3.7, 6.49, 19.19], [2.32, 4.56, 18.31], [2.89, 10.5, 29.12], [0.68, 8.49, 28.18], [3.32, 8.49, 27.39], [1.81, 10.5, 26.65], [4.43, 10.5, 26.2], [2.09, 8.49, 25.03], [0.73, 10.5, 24.15], [4.49, 0.47, 23.27], [2.24, 10.52, 22.16], [4.85, 10.51, 21.6], [3.35, 0.49, 20.83], [0.78, 8.52, 20.26], [3.65, 10.48, 19.25], [2.37, 8.49, 18.38], [2.89, 2.47, 29.12], [0.68, 0.46, 28.18], [3.32, 0.46, 27.39], [1.81, 2.47, 26.65], [4.43, 2.47, 26.2], [2.09, 0.46, 25.03], [0.73, 2.47, 24.15], [4.5, 4.47, 23.26], [2.23, 2.47, 22.13], [4.84, 2.46, 21.56], [3.36, 4.47, 20.83], [0.77, 0.46, 20.23], [3.65, 2.52, 19.1], [2.37, 0.43, 18.36]], "largest_force_eV_per_A": 0.025}, "notes_on_the_results": {"warnings": ["Alone, the slab of Ni₃Sn₄ has rearranged, moving an atom of Ni by 2.5 Å. Its bare levels are that slab's, and the work is measured against it.", "The joined cell is the search's own, and wasn't started again from the lower bare film, so it may not be the lowest. A lower one would have a higher work, and could have another line-up and dipole.", "The comparison with measurements had each search's own bare slabs and joined cell, so it doesn't test a work that is found this way."]}, "run_times": ["structure search with the learned potential PET-MAD and D3 (82 atoms): 214 s on 16 vCPUs (AMD EPYC).", "r²SCAN+rVV10 relaxation of a slab in our DFT code, 7 runs (40 to 82 atoms): 58 to 352 s each on 16 vCPUs (AMD EPYC).", "r²SCAN+rVV10 single point of a slab in our DFT code, 7 runs (40 to 82 atoms): 51 to 272 s each on 16 vCPUs (AMD EPYC, Intel Xeon).", "r²SCAN+rVV10 relaxation of the film that starts from the table's slab in our DFT code (42 atoms): 80 s on 16 vCPUs (Intel Xeon).", "r²SCAN+rVV10 single point of the film that starts from the table's slab in our DFT code (42 atoms): 86 s on 16 vCPUs (Intel Xeon)."]}